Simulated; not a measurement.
{"series": "Loss of a proton from Ba(II) with 1 × L-tartrate, at a net charge of q", "what_changes": "the net charge q, by protons", "about": "These values are gathered from the members' own records, and the series may have further members that aren't given here. A pair of members is compared in the methods that have both. The methods disagree on it if two put it in opposite orders, each by more than any stated margin, and it's otherwise too close to tell if one is within that margin. Signs are counted likewise. A percentage is null where the mean size is within the margin. Agreement between methods doesn't show that they're right.", "quantities": [{"quantity": "pKa, with 12 outer waters", "methods_and_checks": ["Single points in def2-TZVPD and SMD water, with any CCSD(T) in a local approximation (DLPNO) and near its basis limit, on B3LYP-D4's structures and vibrations of the lowest forms that a learned potential proposed, at 25 °C. Any CCSD(T) has ωB97M-V's outer waters. All methods share their arrangements, which scatter by about 6 kJ/mol a solute, so small differences between members may be chance. Against 183 pKa values of complexes and oxoacids that were measured, or follow from measured constants, ωB97M-V's values with 12 outer waters were 1.6 powers of ten off on average (26% of their mean size), with a mean error of −0.3. The other methods' average misses were: PBE0-D3(BJ) 2.2, r²SCAN-D4 2.6, CCSD(T) 2.1 (on 81). Between like-charged cases that differ only in the ion or the ligand, the 1548 changes were off by 55% of their measured mean size, and 90% of the 1221 of a power of ten or more had the right sign. Within one oxidation state, the 563 changes were off by 80% of their measured mean size, and 85% of the 362 of a power of ten or more had the right sign. The check of ωB97M-V, whose marks were 2 powers of ten, 50% and 85%, was missed. "], "members": [{"member": "q = +1", "note": "[Ba(C₄H₅O₆)(H₂O)₈]⁺ ⇌ [Ba(C₄H₄O₆)(H₂O)₆] + 2 H₂O + H⁺.", "ωB97M-V": 0.4, "PBE0-D3(BJ)": -1.5, "r²SCAN-D4": -1.2}, {"member": "q = 0", "note": "[Ba(C₄H₄O₆)(H₂O)₆] ⇌ [Ba(C₄H₄O₆)(OH)(H₂O)₅]⁻ + H⁺.", "ωB97M-V": 17.7, "PBE0-D3(BJ)": 16.0, "r²SCAN-D4": 15.4}], "agreement": {"margin": 0.5, "all methods": {"on_each_member's_sign": {"agree": 1, "disagree": 0, "too_close_to_tell": 1}, "on_each_pair's_order": {"agree": 1, "disagree": 0}}, "PBE0-D3(BJ) against ωB97M-V": {"on_each_member's_sign": {"agree": 1, "disagree": 0, "too_close_to_tell": 1}, "on_each_pair's_order": {"agree": 1, "disagree": 0}, "mean_difference": -1.8, "mean_absolute_difference_as_percent_of_the_mean_size": 19.9, "mean_absolute_difference_in_changes_between_members_as_percent_of_their_mean_size": 1.2}, "r²SCAN-D4 against ωB97M-V": {"on_each_member's_sign": {"agree": 1, "disagree": 0, "too_close_to_tell": 1}, "on_each_pair's_order": {"agree": 1, "disagree": 0}, "mean_difference": -1.95, "mean_absolute_difference_as_percent_of_the_mean_size": 21.5, "mean_absolute_difference_in_changes_between_members_as_percent_of_their_mean_size": 4.0}}}, {"quantity": "pKa, with no outer waters", "methods_and_checks": ["Single points in def2-TZVPD and SMD water, with any CCSD(T) in a local approximation (DLPNO) and near its basis limit, on B3LYP-D4's structures and vibrations of the lowest forms that a learned potential proposed, at 25 °C. Each species' form was chosen by ωB97M-V, allowing for outer waters, and so needn't be its lowest without them, or in another method. Against 184 pKa values of complexes and oxoacids that were measured, or follow from measured constants, ωB97M-V's values with no outer waters were 3.7 powers of ten off on average (61% of their mean size), with a mean error of −1.6. The other methods' average misses were: PBE0-D3(BJ) 3.7, r²SCAN-D4 3.6, LC-ωPBE-D3(BJ) 3.8, CCSD(T) 4.3 (on 98). Between like-charged cases that differ only in the ion or the ligand, the 1583 changes were off by 91% of their measured mean size, and 87% of the 1256 of a power of ten or more had the right sign. Within one oxidation state, the 564 changes were off by 118% of their measured mean size, and 85% of the 363 of a power of ten or more had the right sign. The check of ωB97M-V, whose marks were 2 powers of ten, 50% and 85%, was missed. "], "members": [{"member": "q = +1", "note": "[Ba(C₄H₅O₆)(H₂O)₈]⁺ ⇌ [Ba(C₄H₄O₆)(H₂O)₆] + 2 H₂O + H⁺.", "ωB97M-V": 0.9, "PBE0-D3(BJ)": 3.4, "r²SCAN-D4": 3.3, "LC-ωPBE-D3(BJ)": 2.3}, {"member": "q = 0", "note": "[Ba(C₄H₄O₆)(H₂O)₆] ⇌ [Ba(C₄H₄O₆)(OH)(H₂O)₅]⁻ + H⁺.", "ωB97M-V": 16.3, "PBE0-D3(BJ)": 17.8, "r²SCAN-D4": 16.0, "LC-ωPBE-D3(BJ)": 19.5}], "agreement": {"margin": 0.5, "all methods": {"on_each_member's_sign": {"agree": 2, "disagree": 0}, "on_each_pair's_order": {"agree": 1, "disagree": 0}}, "PBE0-D3(BJ) against ωB97M-V": {"on_each_member's_sign": {"agree": 2, "disagree": 0}, "on_each_pair's_order": {"agree": 1, "disagree": 0}, "mean_difference": 2.0, "mean_absolute_difference_as_percent_of_the_mean_size": 23.3, "mean_absolute_difference_in_changes_between_members_as_percent_of_their_mean_size": 6.5}, "r²SCAN-D4 against ωB97M-V": {"on_each_member's_sign": {"agree": 2, "disagree": 0}, "on_each_pair's_order": {"agree": 1, "disagree": 0}, "mean_difference": 1.05, "mean_absolute_difference_as_percent_of_the_mean_size": 15.7, "mean_absolute_difference_in_changes_between_members_as_percent_of_their_mean_size": 17.5}, "LC-ωPBE-D3(BJ) against ωB97M-V": {"on_each_member's_sign": {"agree": 2, "disagree": 0}, "on_each_pair's_order": {"agree": 1, "disagree": 0}, "mean_difference": 2.3, "mean_absolute_difference_as_percent_of_the_mean_size": 26.7, "mean_absolute_difference_in_changes_between_members_as_percent_of_their_mean_size": 11.7}}}]}